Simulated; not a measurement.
{"formula": "Er2WO6", "space_group": "P2/c", "property": "elastic stiffness", "method": {"name": "r²SCAN, from the stresses under strains of about 1% with the atoms relaxed, at 0 K", "program": "our DFT code", "known_error": "In our tests of r²SCAN on semiconductors and insulators without moments, the bulk modulus was typically 6% from the measured one (167 crystals), and the shear modulus 4%, mostly too high (57)."}, "notes": ["The constants are the independent ones, in Voigt's notation, with x along a and y in the plane of a and b.", "The first three moduli are a polycrystal's, as Hill's means of Reuss's and Voigt's bounds, and they give the sound speeds and the Debye temperature. The hydrostatic bulk modulus is a single crystal's, in the limit of zero pressure. The minimum conductivity is Cahill's estimate of what vibrations alone would carry in the same solid fully disordered, at high temperature, and isn't the crystal's.", "An elastically stable crystal can still have unstable vibrations.", "With 4f held in the core, any softening from those electrons' order or their response to a strain is left out. In our tests on 19 such crystals of trivalent lanthanides, eight of them elements, the bulk modulus was typically 4% from the measured one.", "The values leave out spin–orbit coupling.", "The remaining notes are on the crystal's structure and ground state.", "Er is calculated as trivalent, with its 4f electrons held in the core, so their moment and levels are left out. Its PAW file is pslibrary's, regenerated with an added f projector that was set by agreement with VASP.", "The gap in r²SCAN is usually too narrow, but the 4f levels that are left out, above all Pr's and Tb's, can really lie inside a wide gap, and make the real one narrower still.", "The ground state's values with spin–orbit coupling are our DFT code's without it, plus the changes that VASP finds in r²SCAN, since our DFT code can't add it with our PAW files that hold 4f electrons in the core."], "values": {"bulk_modulus_GPa": 178, "shear_modulus_GPa": 85.9, "young_modulus_GPa": 222, "poisson_ratio": 0.29, "elastically_stable": true, "elastic_constants_GPa": {"C11": 280, "C12": 113, "C13": 121, "C22": 331, "C23": 122, "C33": 290, "C44": 91.5, "C55": 96.9, "C66": 66.3, "C15": -6.2, "C25": -11.3, "C35": -26.9, "C46": -4.3}, "density_g_per_cm3": 9.38, "hydrostatic_bulk_modulus_GPa": 176, "bulk_modulus_bounds_GPa": [176, 179], "shear_modulus_bounds_GPa": [84.5, 87.3], "universal_anisotropy_index": 0.18, "bulk_over_shear_modulus": 2.07, "young_moduli_along_x_y_z_GPa": [215, 263, 214], "linear_compressibilities_along_x_y_z_per_TPa": [2.08, 1.61, 1.98], "longitudinal_sound_speed_km_per_s": 5.58, "transverse_sound_speed_km_per_s": 3.03, "mean_sound_speed_km_per_s": 3.38, "debye_temperature_K": 438, "minimum_lattice_thermal_conductivity_W_per_m_K": 1.2}, "structure": {"cell": {"a": 7.559, "b": 5.286, "c": 11.255, "beta": 104.71}, "sites": [["Er", "2e", 0, 0.182, 0.25], ["Er", "2f", 0.5, 0.2381, 0.25], ["Er", "4g", 0.2976, 0.3144, 0.9219], ["W", "4g", 0.221, 0.2456, 0.6132], ["O", "4g", 0.0115, 0.1419, 0.8875], ["O", "4g", 0.133, 0.3477, 0.4507], ["O", "4g", 0.2111, 0.4845, 0.2292], ["O", "4g", 0.2865, 0.036, 0.7728], ["O", "4g", 0.3507, 0.0264, 0.07], ["O", "4g", 0.438, 0.4623, 0.6035]], "relaxed_in": "r²SCAN", "starting_structure": "a calculated one from the Materials Project"}, "ground_state": {"method": "r²SCAN", "program": "our DFT code", "energy_above_hull_meV_per_atom": 0, "magnetic_order_without_4f_moments": "none"}, "run_times": {"this_property": ["Our DFT code, r²SCAN relaxation in a fixed cell for the elastic constants, 5 runs (36 atoms, 50 k-points): from 46 s (1 step) to 2.9 min (6 steps) on 4 vCPUs (Intel Xeon), summing to 9.8 min.", "Our DFT code, r²SCAN relaxation in a fixed cell for the elastic constants (36 atoms, 50 k-points, 6 steps): 5 s on one H100 GPU.", "Our DFT code, r²SCAN relaxation in a fixed cell for the elastic constants, 3 runs (36 atoms, 50 k-points): from 28 s to 47 s (both of those: 5 steps) on 16 vCPUs (AMD EPYC), summing to 1.8 min.", "Together these used 68 vCPU-minutes and 5 s of an H100."]}}